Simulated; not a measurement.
{"formula": "ZnGeP2", "space_group": "I-42d", "property": "the optical frequencies, with the atoms that move in each", "method": {"name": "lattice dynamics at Γ, starting from the crystal as relaxed in PBE+D3", "program": "our DFT code", "run_in": "PBE+D3", "as_run": ["Our DFT code calculated the vibrations at Γ by perturbation theory in PBE+D3, for the relaxed crystal."], "in_general": "The harmonic frequencies at the zone centre of the primitive cell are calculated in the ground state's own method and magnetic order, for a metal or an insulator. They leave out the longitudinal shift, anharmonicity and the rest of the zone, so they can't show that a crystal is stable. Against 15 or more crystals' measurements, r²SCAN's and HSE06's highest frequency was typically 2 or 3% off, more if soft. Our DFT code gives the force constants, or VASP the forces on displaced atoms, from which our own scripts take them. The scripts impose the crystal's symmetry and the acoustic sum rule, and find the modes."}, "notes": ["Our DFT code calculated the vibrations at Γ by perturbation theory in PBE+D3, for the relaxed crystal."], "values": {"lowest_optical_vibration_at_Γ_in_cm⁻¹": 92, "highest_vibration_at_Γ_without_the_longitudinal_shift_in_cm⁻¹": 392}, "structure": {"cell": {"a": 5.431, "c": 10.711}, "sites": [["Zn", "4a", 0, 0, 0], ["Ge", "4b", 0, 0, 0.5], ["P", "8d", 0.2525, 0.25, 0.125]], "relaxed_in": "PBE+D3", "starting_structure": "a measured one from the Crystallography Open Database"}, "notes_on_the_results": {"notes": ["Optical vibrations at Γ in cm⁻¹, each with the element that has the largest share of its kinetic energy: 92 (×2, 59% Zn), 117 (47% Zn), 120 (62% Zn), 137 (×2, 52% Ge), 205 (×2, 55% Zn), 243 (64% Ge), 321 (100% P), 325 (100% P), 333 (×2, 79% P), 341 (73% P), 359 (100% P), 364 (×2, 72% P), 376 (×2, 74% P), 383 (85% P), 392 (82% P). In a polar crystal these are the transverse frequencies.", "Each element's frequency in cm⁻¹, if one of its atoms moved in every primitive cell, all in step, with the other atoms held, as a root mean square over sites and directions: Zn 179, Ge 221 and P 325. The root mean square of all the frequencies at Γ, with the three acoustic ones as zero, is 270 cm⁻¹."]}, "run_times": {"this_calculation": ["Our DFT code, PBE+D3 DFPT Γ-point phonons with their ground state (8 atoms, 147 k-points): 1.8 min on 16 vCPUs (Intel Xeon)."]}}